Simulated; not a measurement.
{"series": "F as an interstitial at the grain boundaries of RuAl (CsCl type)", "what_changes": "the boundary", "about": "These values are gathered from the members' own records, and the series may have further members that aren't given here. A pair of members is compared in the methods that have both. The methods disagree on it if two put it in opposite orders, each by more than any stated margin, and it's otherwise too close to tell if one is within that margin. Signs are counted likewise. A percentage is null where the mean size is within the margin. Agreement between methods doesn't show that they're right.", "quantities": [{"quantity": "segregation energy, in eV: the guest's lowest form at the boundary less its lowest in the bulk, so negative where it's bound", "methods_and_checks": ["r²SCAN relaxations, from a learned potential's search, with the other methods as single points on those structures, scaled to their own lattices. They're at 0 K, with one guest in a small periodic cell. A guest is kept to its named sort of site, in the bulk too, though it may prefer another. In our tests on 6 cases in conducting compounds, twice the area moved the lowest segregation energy by 0.03 eV on average (3% of the mean size, and at most 0.05 eV), and the change in the work of separation by 0.02 eV on average (2% of the mean size, and at most 0.03 eV). Harder searches on other potentials found a form over 0.05 eV lower, in the bulk or at the boundary, in 1 of 20 random cases, and on the faces in 1 of 20. The wider cells were of NiAl, RuAl and TiN, the searches were in those, ZrN and TaN, and neither had a silicide or an antisite. An added guest in a conducting compound has many forms. Too few measurements could be compared to pass or fail our segregation energies in conducting compounds. Against the only one, a loosely measured free energy in NiAl, r²SCAN bound the guest too strongly, by 438% of the measured size."], "members": [{"member": "Σ3 (112)[1-10] symmetric tilt boundary", "note": "In r²SCAN, at the boundary, the cell without the guest is magnetic, which may be an artefact.", "r²SCAN": -1.4, "PBEsol": -1.31, "RPBE": -1.28}, {"member": "Σ5 (210)[001] symmetric tilt boundary", "r²SCAN": -1.75, "PBEsol": -2.01, "RPBE": -1.83}, {"member": "Σ5 (310)[001] symmetric tilt boundary", "r²SCAN": -2.64, "PBEsol": -2.66, "RPBE": -2.63}, {"member": "Σ7 (321)[-111] symmetric tilt boundary", "r²SCAN": -2.19, "PBEsol": -2.21, "RPBE": -2.1}, {"member": "Σ3 (111)[1-10] symmetric tilt boundary", "r²SCAN": -2.42, "PBEsol": -2.63, "RPBE": -2.44}, {"member": "Σ9 (221)[1-10] symmetric tilt boundary", "r²SCAN": -2.68, "PBEsol": -2.63, "RPBE": -2.52}], "agreement": {"margin": 0.05, "all methods": {"on_each_member's_sign": {"agree": 6, "disagree": 0}, "on_each_pair's_order": {"agree": 12, "disagree": 0, "too_close_to_tell": 3}}, "PBEsol against r²SCAN": {"on_each_member's_sign": {"agree": 6, "disagree": 0}, "on_each_pair's_order": {"agree": 12, "disagree": 0, "too_close_to_tell": 3}, "mean_difference": -0.0617, "mean_absolute_difference_as_percent_of_the_mean_size": 5.0, "mean_absolute_difference_in_changes_between_members_as_percent_of_their_mean_size": 27.2}, "RPBE against r²SCAN": {"on_each_member's_sign": {"agree": 6, "disagree": 0}, "on_each_pair's_order": {"agree": 14, "disagree": 0, "too_close_to_tell": 1}, "mean_difference": 0.0467, "mean_absolute_difference_as_percent_of_the_mean_size": 3.7, "mean_absolute_difference_in_changes_between_members_as_percent_of_their_mean_size": 18.3}}}, {"quantity": "change in the ideal work of separation, in eV for each guest, when the boundary is parted into two free faces, with the guest in its lowest form on or just under either face", "methods_and_checks": ["r²SCAN relaxations, from a learned potential's search, with the other methods as single points on those structures, scaled to their own lattices. They're at 0 K, with one guest in a small periodic cell. A guest is kept to its named sort of site, in the bulk too, though it may prefer another. In our tests on 6 cases in conducting compounds, twice the area moved the lowest segregation energy by 0.03 eV on average (3% of the mean size, and at most 0.05 eV), and the change in the work of separation by 0.02 eV on average (2% of the mean size, and at most 0.03 eV). Harder searches on other potentials found a form over 0.05 eV lower, in the bulk or at the boundary, in 1 of 20 random cases, and on the faces in 1 of 20. The wider cells were of NiAl, RuAl and TiN, the searches were in those, ZrN and TaN, and neither had a silicide or an antisite. An added guest in a conducting compound has many forms. Too few measurements could be compared to pass or fail our changes to cohesion in conducting compounds. r²SCAN had the right sign for 0 of 2 guests that mechanical tests find to strengthen NiAl's boundaries, or for 2 of 2 with the guest left where the cut finds it. No other compound was checked."], "members": [{"member": "Σ3 (112)[1-10] symmetric tilt boundary", "note": "In r²SCAN, at the boundary, the cell without the guest is magnetic, which may be an artefact. In r²SCAN, on the faces, the cell without the guest is magnetic, which may be an artefact.", "r²SCAN": -3.82, "PBEsol": -3.9, "RPBE": -3.89}, {"member": "Σ5 (210)[001] symmetric tilt boundary", "note": "In r²SCAN, on the faces, the cell without the guest is magnetic, which may be an artefact.", "r²SCAN": -3.61, "PBEsol": -3.38, "RPBE": -3.65}, {"member": "Σ5 (310)[001] symmetric tilt boundary", "note": "In r²SCAN, PBEsol and RPBE, on the faces, the cell without the guest is magnetic, and the guest can change its moments.", "r²SCAN": -2.83, "PBEsol": -2.82, "RPBE": -2.94}, {"member": "Σ7 (321)[-111] symmetric tilt boundary", "note": "In r²SCAN, on the faces, the cell without the guest is magnetic, which may be an artefact.", "r²SCAN": -3.0, "PBEsol": -2.97, "RPBE": -3.04}, {"member": "Σ3 (111)[1-10] symmetric tilt boundary", "note": "Relaxed again without the guest, the host of the lowest form on the faces ends in another form, 0.12 eV below the clean parted cell in r²SCAN. The guest's energies there count from that host. If it takes that form only once the guest has gone, they're too high by as much. In r²SCAN and RPBE, on the faces, the cell without the guest is magnetic, which may be an artefact. In r²SCAN, PBEsol and RPBE, on the faces, the cell without the guest is magnetic, and the guest can change its moments. So its faces are metastable, and the value of a guest that disturbs them is unsure by up to about 0.8 eV. ", "r²SCAN": -2.97, "PBEsol": -2.78, "RPBE": -3.05}, {"member": "Σ9 (221)[1-10] symmetric tilt boundary", "note": "In r²SCAN, PBEsol and RPBE, on the faces, the cell without the guest is magnetic, and the guest can change its moments. So its faces are metastable, and the value of a guest that disturbs them is unsure by up to about 0.4 eV.", "r²SCAN": -2.43, "PBEsol": -2.53, "RPBE": -2.59}], "agreement": {"margin": 0.05, "all methods": {"on_each_member's_sign": {"agree": 6, "disagree": 0}, "on_each_pair's_order": {"agree": 13, "disagree": 0, "too_close_to_tell": 2}}, "PBEsol against r²SCAN": {"on_each_member's_sign": {"agree": 6, "disagree": 0}, "on_each_pair's_order": {"agree": 13, "disagree": 0, "too_close_to_tell": 2}, "mean_difference": 0.0467, "mean_absolute_difference_as_percent_of_the_mean_size": 3.4, "mean_absolute_difference_in_changes_between_members_as_percent_of_their_mean_size": 26.6}, "RPBE against r²SCAN": {"on_each_member's_sign": {"agree": 6, "disagree": 0}, "on_each_pair's_order": {"agree": 14, "disagree": 0, "too_close_to_tell": 1}, "mean_difference": -0.0833, "mean_absolute_difference_as_percent_of_the_mean_size": 2.7, "mean_absolute_difference_in_changes_between_members_as_percent_of_their_mean_size": 8.8}}}]}